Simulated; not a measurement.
{"material": "amorphous Zr₆₇Si₃₃ oxide", "nominal_atomic_percent": {"O": 66.67, "Si": 11.0, "Zr": 22.33}, "how_its_cells_were_made": "The learned potential PET-MAD-S 1.6 cooled 6 melts of about 100 atoms (starting temperature 3700 to 4200 K) at 80 to 93 K/ps, with its pressure corrected to DFT's, to 45% of their starting temperature, and then to 300 K in a few ps. VASP, in r²SCAN+rVV10 without spin, then relaxed each glass's atoms and volume at 0 K. Springs kept the hot anions from pairing. So fast a quench leaves more disorder than a real glass has, and the composition may really crystallise or unmix.", "cell": "Number 6 of 6. One cell's values scatter about the glass's.", "atoms_in_the_cell": {"O": 68, "Si": 11, "Zr": 23}, "structure": {"method": "A learned potential's quench, last relaxed in r²SCAN+rVV10 by our DFT code.", "cubic_cell_side_angstrom": 10.888, "positions_angstrom": {"O": [[6.49, 2.45, 8.62], [4.18, 3.07, 1.8], [6.58, 2.06, 0.74], [5.97, 2.03, 3.55], [7.44, 9.22, 6.28], [9.83, 10.49, 6.86], [6.63, 10.28, 0.44], [5.3, 7.22, 2.58], [0.93, 5.58, 8.83], [2.72, 4.84, 6.77], [9.52, 5.21, 8.26], [8.31, 6.28, 10.47], [7.44, 8.11, 1.3], [8.81, 5.74, 1.89], [2.24, 5.02, 1.98], [3.76, 9.15, 9.32], [8.42, 2.08, 7.02], [0.67, 6.68, 2.95], [1.39, 4.75, 4.6], [4.68, 4.08, 8.48], [3.34, 6.77, 4.32], [4.08, 1.79, 9.75], [0.01, 8.87, 1.88], [10.54, 8.0, 8.37], [3.07, 8.85, 1.54], [2.41, 7.35, 7.59], [2.18, 0.33, 2.83], [1.98, 0.43, 9.48], [2.92, 1.85, 7.22], [0.03, 3.38, 6.94], [5.77, 10.41, 3.02], [3.47, 4.38, 10.69], [8.04, 7.13, 7.39], [9.31, 2.93, 4.78], [10.85, 6.69, 0.25], [8.83, 10.5, 2.06], [10.73, 4.09, 2.6], [5.57, 8.32, 4.94], [7.88, 0.4, 4.45], [0.9, 1.44, 5.25], [10.07, 4.28, 0.01], [7.86, 0.03, 8.69], [10.66, 10.33, 4.23], [1.28, 9.13, 10.62], [1.9, 10.15, 6.94], [6.2, 5.02, 10.64], [3.43, 2.85, 4.34], [1.35, 8.44, 4.93], [8.36, 5.26, 5.01], [6.68, 4.6, 2.73], [10.24, 2.04, 9.96], [3.93, 10.86, 4.81], [10.86, 6.33, 6.35], [7.31, 8.42, 9.44], [5.73, 5.86, 4.83], [5.69, 3.31, 6.03], [4.16, 0.22, 1.16], [8.7, 7.84, 4.26], [6.14, 0.68, 6.78], [8.81, 2.38, 2.15], [5.31, 7.65, 0.09], [0.15, 0.39, 0.98], [9.25, 9.49, 10.67], [1.7, 2.6, 0.99], [2.86, 6.9, 10.29], [4.89, 6.69, 8.66], [1.94, 3.2, 9.05], [7.09, 4.73, 7.59]], "Si": [[7.26, 1.21, 7.82], [4.88, 7.07, 4.15], [4.23, 7.69, 9.78], [1.02, 5.09, 3.08], [2.85, 3.74, 1.14], [9.58, 5.76, 0.44], [10.02, 10.03, 1.13], [2.76, 1.74, 8.84], [5.9, 3.62, 7.58], [10.66, 6.41, 7.97], [7.66, 9.09, 0.0]], "Zr": [[5.32, 3.08, 10.58], [7.27, 0.87, 2.17], [8.98, 4.04, 6.48], [1.95, 6.56, 5.79], [9.65, 0.87, 5.35], [5.13, 9.22, 1.49], [10.52, 2.44, 0.99], [8.7, 9.24, 7.89], [1.86, 10.5, 4.99], [7.38, 7.19, 5.5], [6.17, 10.43, 5.18], [1.57, 7.53, 0.99], [6.74, 6.17, 1.33], [10.87, 3.61, 8.97], [10.53, 8.4, 3.84], [8.68, 4.12, 3.25], [3.01, 5.28, 8.76], [1.82, 9.14, 8.55], [6.98, 6.34, 8.97], [1.99, 3.03, 5.89], [2.22, 10.73, 0.71], [5.25, 3.77, 4.16], [4.03, 1.08, 3.07]]}}, "density": {"method": "The volume that VASP's r²SCAN+rVV10 gave after the learned potential's quench.", "known_error": "It was 4% from the measured density (root mean square) in 45 oxide glasses and dense films.", "g_per_cm3": 4.5}, "thermal_conductivity": {"method": "Calculated by the harmonic theory of Allen and Feldman, in r²SCAN+rVV10 without spin, by our plane-wave PAW DFT code. That relaxed the cell's atoms again at its volume, to 0.003 eV/Å, and found its force constants by perturbation theory, at 500 eV and Γ. They were interpolated to 4×4×4 wavevectors, with the long-ranged forces of the Born charges. A mode's diffusivity sums its couplings to the others by the heat flux, and we gave that sum's delta function a Gaussian's standard deviation of 1.2 meV, which is four spacings of the lower half of the modes. The modes have Bose–Einstein statistics, and the structure is frozen at every temperature. Anharmonicity, the long free paths of sound waves, any electrons' heat and a film's interfaces are left out.", "known_error": "It usually reads low, and it failed its check on films. For about 55 bulk oxide glasses at room temperature, it gave a median 0.8 of the measured value, and 0.65 to 1.1 for eight in ten. About a quarter of those were measured as diffusivities, which we multiplied by our own heat capacities. For 19 oxide and nitride films the median was 0.8 too, but that range was 0.5 to 1.6, and it predicted the changes between one laboratory's films no better than assuming none. In–Zn and In–Ga–Zn oxides read 0.45 to 0.75, and no oxide of Hf or Zr could be checked. Other temperatures are nearly unchecked, and the cold values can be much lower still, as Si₃N₄'s was at 100 K.", "at_300_k_w_per_m_k": 0.899, "along_x_y_and_z_at_300_k_w_per_m_k": [0.865, 0.976, 0.855], "by_temperature_w_per_m_k": {"100 K": 0.444, "150 K": 0.623, "200 K": 0.748, "250 K": 0.836, "300 K": 0.899, "400 K": 0.98, "500 K": 1.03, "600 K": 1.06}}, "dielectric_response": {"method": "Perturbation theory in r²SCAN+rVV10 by our DFT code, on a shifted 2×2×2 mesh, with the ions' part from the harmonic modes at Γ. One soft mode can dominate that part in a cell.", "known_error": "These weren't themselves checked against measurements. In 356 oxide cells both constants were a median 2% above those of a method in VASP, whose static constant erred by about 25% against measured oxides. That one was 1.6 to 1.8 times too high for five of nine films with much La or Zr, and only 0.4 to 0.6 of the four highest measured constants, those of Nb₂O₅, SrTa₂O₆, LaLuO₃ and a bismuth borate.", "electronic_dielectric_constant": 3.88, "static_dielectric_constant": 15.8, "mean_born_charges_e": {"O": -2.27, "Si": 3.54, "Zr": 5.03}}, "run_times": ["r²SCAN+rVV10 relaxation, perturbation theory with a field and Allen–Feldman sums in our DFT code (102 atoms): 562 s on 16 vCPUs (AMD EPYC)."]}